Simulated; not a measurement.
{"formula": "MnSc6O12", "space_group": "R-3", "property": "refractive index and optical absorption", "method": {"name": "r²SCAN+U by independent particles, moved to HSE06's gap, without excitons, local fields, phonons or spin–orbit coupling", "program": "dft", "known_error": "We have no test on magnets, and in our tests on 54 other crystals with direct gaps over 1.2 eV, it missed the refractive index measured below the gap by 3% on average."}, "notes": ["HSE06 can hold up moments and open a false gap in a compound that is really a metal, as many with one d electron or a mixed valence are.", "The onsets share the error of HSE06's gap. In our tests on 44 magnetic insulators of 3d metals, HSE06 missed the measured gap, mostly an edge of absorption, by 0.7 eV on average, and was usually too wide.", "The remaining notes are on the crystal's structure and ground state.", "In our tests on oxides, the gap in r²SCAN with a U missed measured ones by 0.5 eV on average, and was about as often too wide as too narrow.", "r²SCAN+U can choose the wrong magnetic order, or give one to a crystal that really has none."], "caution": "Some of these results are doubtful; see the notes after them.", "structure": {"cell": {"a": 9.135, "c": 8.636}, "sites": [["Mn", "3a", 0, 0, 0], ["Sc", "18f", 0.06, 0.2677, 0.6548], ["O", "18f", 0.0453, 0.225, 0.3982], ["O", "18f", 0.0418, 0.1985, 0.8904]], "relaxed_in": "r²SCAN+U (U = 1.7 eV on Mn)", "starting_structure": "a calculated one from the Alexandria database"}, "values": {"refractive_index_at_long_wavelengths": 2.57, "electronic_permittivity": 6.6, "refractive_index_at_589_nm": 3.05, "refractive_index_at_589_nm_by_polarisation": {"across c": 3.21, "along c": 2.72}, "birefringence_at_long_wavelengths": 0.578, "birefringence_at_589_nm": 1.47, "abbe_number": null, "onset_of_direct_absorption_at_1_per_μm_eV": 1.34, "onset_above_band_gap_eV": 0.07, "onset_of_direct_absorption_at_10_per_μm_eV": 1.92, "direct_absorption_at_589_nm_per_μm": 21, "efficiency_of_an_ideal_solar_cell_0.5_μm_thick_by_direct_absorption_percent": 31.2}, "ground_state": {"method": "r²SCAN+U", "program": "dft", "energy_above_hull_meV_per_atom": 111, "magnetic_order": "ferrimagnetic"}, "notes_on_the_results": {"notes": ["Every transition is moved up by 1.03 eV, which makes the least direct gap 1.34 eV, as in HSE06. The band gap in HSE06 is 1.28 eV, and without phonons nothing is absorbed between the two.", "The transition across r²SCAN+U's least direct gap is weak: its Kane energy 2|p|²/m is 0.08 eV, as a mean over polarisations (0.07 across c and 0.11 along c). No transition at that point up to 3.0 eV higher has a mean Kane energy of 1 eV.", "Some polarisation reaches 1 per μm at 1.34 eV, and at 1.56 eV all of them do, a spread of 0.22 eV.", "Up to 8 eV, the mean ε₂, smoothed by 0.1 eV, has peaks of 7.1 at 2.3 eV and 2.6 at 4.7 eV.", "Light of 589 nm lies above the direct gap, so the index there is the real part of a complex one, which we haven't tested and which can change fast with the wavelength. The mean index doesn't rise from 656 nm to 486, where it is 3.07 and 1.99, so it has no Abbe number.", "Sunlight (AM1.5G) offers 36.5 mA/cm² above the band gap of 1.28 eV, of which a film 500 nm thick on a mirror, with no reflection at its front, absorbs 34.7 by direct transitions. With only the radiative loss of a perfect absorber with that gap, a film's efficiency would be 31.2%. That is as uncertain as the absorption near the edge.", "The shift exceeds the gap that it corrects, so the strength of the absorption near the edge is uncertain. Where that absorption is strong, the index is uncertain too, even at long wavelengths. In a magnet one shift for all transitions is crude, and those within an ion's own shell, which colour many such crystals, are missing. Its magnetic order, with its orbitals, has less symmetry than the given structure, and so adds to any difference between polarisations. Domains, or warmth, would average that part out.", "The order of its spins splits polarisations that the given structure makes alike, so the spread of the onsets is unsure, and the birefringence may owe something to that order.", "The remaining notes are on the crystal's structure and ground state.", "A distortion to a lower symmetry strains the crystal by up to 2.1% and shifts atoms by up to 0.08 Å, which is averaged out in the structure that is given."]}, "run_times": {"this_property": ["HSE06 single point with band energies (38 atoms, 24 k-points, bands at 7 k-points, spin-polarised): 2.0 min on 16 vCPUs (AMD EPYC).", "r²SCAN+U single point with independent-particle optics (38 atoms, 108 k-points, 323 bands, k·p interpolation between the k-points, spin-polarised): 4.0 min on 16 vCPUs (AMD EPYC).", "r²SCAN+U single point with independent-particle optics (38 atoms, 108 k-points, 1 k-point for the optics, 113 empty bands, spin-polarised): 2.5 min on 16 vCPUs (AMD EPYC).", "Together these used 2.3 vCPU-hours."]}}